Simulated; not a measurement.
{"formula": "FePd", "space_group": "P4/mmm", "property": "optical response and colour of a metal", "method": {"name": "r²SCAN", "program": "dft", "known_error": "In our tests on 21 metals, its reflectance near 633 nm missed the measured one by 4 percentage points in the median, but by 19 to 28 in copper, TiN and AuAl₂, and in an earlier test by 38 in VN."}, "notes": ["The spectrum is that of independent particles, without local fields or spin–orbit coupling. The free electrons' damping isn't calculated, but taken as 0.1 eV. The transitions between bands are smeared by 0.1 eV, and their lifetimes, which would smooth peaks and dips, are left out.", "A reflectance is a flat surface's at normal incidence, and the colour is that of its mirror reflection in daylight. They and ε are means over polarisations. The film is free-standing and has that mean ε, and the sunlight is AM1.5G. The sphere is far smaller than the wavelength, and a value for a range is a mean over photon energy.", "These are the figures of the magnetic order that is given, and can change much with that order. The plasma energy and colour can be far off if the moments are false.", "The lowest plasmon is taken as the first energy at which ε₁ rises through zero with an ε₂ under 2, or under 5 if that zero is sharp.", "The remaining notes are on the crystal's structure and ground state.", "r²SCAN puts the magnetic metals Cr, Fe and Co too low in energy beside many of their compounds, so one that has been made can seem unstable, most of all where that element is among its competing phases.", "r²SCAN can give a metal moments that are too large, or that the real one lacks, and can choose the wrong order."], "structure": {"cell": {"a": 2.706, "c": 3.738}, "sites": [["Fe", "1a", 0, 0, 0], ["Pd", "1d", 0.5, 0.5, 0.5]], "relaxed_in": "r²SCAN", "starting_structure": "a calculated one from the Materials Project"}, "values": {"unscreened_plasma_energy_of_free_electrons_eV": 6.89, "least_unscreened_plasma_energy_over_polarisations_eV": 6.79, "polarisation_of_plasmon_and_onset": "none, as they are those of the mean ε", "lowest_plasmon_eV": null, "interband_onset_eV": null, "reflectance_percent": {"450 nm": 56, "550 nm": 59, "633 nm": 63, "650 nm": 63}, "permittivity_at_633_nm": {"ε1": -8.4, "ε2": 22}, "interband_ε2": {"0.5 eV": 13, "0.75 eV": 12, "1 eV": 18, "1.25 eV": 26, "1.5 eV": 27, "2 eV": 21, "3 eV": 12, "5 eV": 6.1}, "plasmonic_quality_−ε1/ε2_at_633_nm": 0.38, "colour_CIELAB": {"L*": 82, "a*": 1, "b*": 4, "C*": 4}, "sunlight_absorbed_by_an_opaque_piece_percent": 35, "daylight_through_a_10_nm_film_percent": 23, "width_of_hyperbolic_range_eV": 0.0, "absorption_of_a_small_sphere_in_water_um2_per_um3": {"400 to 700 nm": 16, "700 to 1350 nm": 5.1}, "mean_interband_ε2_from_800_to_2500_nm": 19}, "ground_state": {"method": "r²SCAN", "program": "dft", "energy_above_hull_meV_per_atom": 3, "magnetic_order": "ferromagnetic"}, "notes_on_the_results": {"notes": ["The free electrons' plasma energy is 6.89 eV (6.8 across c and 7.1 along c). The mean ε₁ first rises through zero at 7.83 eV, but with an ε₂ of 2.9 that is too damped to count as a plasmon. With such a loss a zero counts only if its width is under a fifth of its energy, and this one's is 4.04 eV. The mean ε has no plasmon up to 24 eV.", "Up to 8 eV, the mean ε₂ of the transitions between bands has a local peak of 27 at 1.6 eV. It is already over 1 at 0.3 eV, the lowest energy that is looked at, so no onset is given.", "At 633 nm, depending on the polarisation, it reflects 66% across c and 57% along c, a contrast of 8 points by the unrounded values.", "The absorption of a small sphere of it in water has no strong, clear peak between 0.5 and 5 eV, but rises to 87 μm² per μm³ by 5 eV. The sphere's plasmon needs ε₁ near −3.5 and a small ε₂.", "From 3.02 eV to 3.58 eV, ε₁ is negative for one polarisation and positive for another. But to count as hyperbolic it has to be larger in size than ε₂ in both, and no such range is 0.05 eV wide. Within that stretch it comes nearest at 3.32 eV, where ε is −5.0 + 12i across c and 2.2 + 13i along c."]}, "run_times": {"this_property": ["r²SCAN single point with independent-particle optics (2 atoms, 7,514 k-points, 20 empty bands, spin-polarised): 4.9 min on 4 vCPUs (AMD EPYC)."]}}